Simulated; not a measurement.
{"property": "capture of carriers at a defect's level", "host": "zinc-blende GaP", "formula": "GaP", "space_group": "F-43m", "defect": "Zr on a site of Ga", "symbol": "Zr_Ga", "level": "(+1/0)", "series": ["Capture at the levels of Zr_Ga in zinc-blende GaP", "Capture at the (+1/0) level of Zr_Ga in zinc-blende GaP, alone and with a neighbouring defect", "Capture at the (+1/0) level of defects on a site of Ga in zinc-blende GaP", "Capture at the (+1/0) level of Zr on a cation's site, in several hosts"], "method": "Every value is calculated by DFT, and not measured, in our plane-wave PAW DFT code. Each is under its method's name: the screened hybrid HSE06; DD-r²SCAN, which is r²SCAN with a share of 1/ε∞ = 0.107 of unscreened exact exchange; the middle-range hybrid HISS; or plain r²SCAN, whose gap is too narrow. The cell has 216 sites, on r²SCAN's lattice, with one mean-value k-point and smooth cutoffs centred on 300 eV (HSE06 and HISS) and 360 eV (DD-r²SCAN and r²SCAN). Each charge's start came from a search of many sites, shapes and spins in r²SCAN and HSE06. HSE06 relaxed those starts. To find two states that a downhill path joins, one charge's structure is then given the other charge and relaxed. Each method relaxed both states at those spins, and followed each along the line through the minima, with closed shells kept unpolarised. Lower electronic states were searched for at both minima's structures, and not at the other points. The points take a looser SCF tolerance than the default, which moved a test's energy by under 0.2 meV. Where the carrier leaves its orbital on the defect, the difference of the two curves is extended as a straight line. Levels have Kumagai and Oba's correction (Phys. Rev. B 89, 195205), and count from that method's own band edges. The ions beyond the cell are added, as a second vibration that a point charge displaces, to the relaxation energies, Huang–Rhys factors, light, barriers and cross-sections. Cross-sections follow Alkauskas, Yan and Van de Walle (Phys. Rev. B 90, 075202), on each method's anharmonic curves. All take HSE06's electron–phonon coupling with the bands within 26 meV of the edge, uncorrected for the cell's charge, and a point charge's Sommerfeld factor at HSE06's harmonic mean mass. That analysis is by our own code. There is no spin–orbit coupling, dispersion term, vibrational entropy or narrowing of the gap by vibrations.", "lab_check": {"result": "This kind missed most of the marks that were set before it was compared with measurements. Only its levels passed. The figures are HSE06's, mostly for Si, Ge and GaN, and no gate oxide or silicon nitride was checked.", "levels": "Passed in HSE06 and DD-r²SCAN, and missed in the other two. 55 of 57 were found, and missed by 0.13 eV on average (10% of the gap), and by up to 0.67. DD-r²SCAN's missed by 0.13, HISS's by 0.18 and r²SCAN's by 0.28. Differences within a host missed by 0.14 eV, which is 90% of their mean size, though those over 0.2 eV had the right sign in 93% of pairs. The only three in oxides (Ga₂O₃ and ZnO) were all about 0.4 eV too shallow (34 to 71% of their depth). HSE06's gaps of GaN and AlN are 8% too narrow, and the other hybrids' 5 to 16% too wide. Oxides' gaps may be further off.", "relaxation_energies": "Missed. 20 were too large by 0.17 eV on average (53% of the measured mean), as an offset and not a factor, and the other hybrids' were larger still. In GaN about 0.07 eV of that comes from how the measured ones are defined. Changes within a host were good to 28%, and those over 0.1 eV had the right sign in 96% of pairs. Ten phonon energies were 37% too low, largely as they leave out the ions beyond the cell.", "light": "Missed. All 16 energies were too low, by 0.45 eV on average (17%; DD-r²SCAN's missed by 12% and HISS's by 11%) and by up to 1.3 in ZnO, though changes over 0.2 eV within a host all had the right sign. Ten widths in GaN were within 11% on average, but their order was unreliable.", "cross_sections": "Missed badly. 30 of 44 got a value. The 16 that release under three times their relaxation energy were off by a median factor of 10, and by up to 10⁵. The other 14 were off by a median factor of about 6,000, and by up to 10¹⁰ or more, nearly all too low, as were all 7 at attractive centres.", "barriers": "Missed. The cross-sections' own had a value for only 11, which missed by 0.02 eV on average, or as much as their size. Of the 16 classical barriers on the curves, 8 were under 0.1 eV, and the rest were 0.12 to 2.3 eV. So a high barrier or a small cross-section here doesn't show that the real capture is slow."}, "known_error": "A random sample, of 69 levels of 25 defects, was repeated in HSE06 in a cell about twice as large, at one k-point. In gaps over 2 eV the levels moved by 0.3% of the gap on average, the relaxation energies by 1.5% of their mean and the barriers by 5% of theirs. In narrower gaps those were 1.3%, 7% and 27%, the last mostly in a few cases. Cross-sections typically moved under twofold, but at worst by over 10⁵ (in Ge). By the later, fuller set of those repeats, about one in nine distances between the minima, and one in seven Huang–Rhys factors, moved by 10% or more. Searching 26 crossings in all coordinates changed their barriers by about 20% of their mean, and lowered 5 by over 0.1 eV. In a small cell, VASP's HSE06 repeated 172 sums of the two relaxation energies to 0.3% of their mean in the wider gaps, and to 0.5% in the narrower. In one more it ended in another electronic state, and was 55% higher. A barrier that rests on an extended curve is rough. Searching 47 defects again, with three times the random moves, found a state that was over 0.1 eV lower at 5 of their 154 stable charges (3%), all in oxides.", "definitions": "Q is the mass-weighted distance along the straight line from the higher charge's minimum (x = 0) to the lower's (x = 1). A charge's relaxation energy is its energy at the other's structure above its own minimum. Its phonon energy is from the cell's curvature along Q about that minimum, and its Huang–Rhys factor counts the phonons in its relaxation. A barrier on the curves is the least classical energy at which the two states meet, with the carrier at its band's edge. Tunnelling or a crossing off the line can make a real activation energy far lower, and a repulsive centre's field adds to it. Marcus's is (released − λ)²/4λ, for the mean relaxation energy λ, where the two are within twofold. A capture is inverted if it releases more than the final charge's relaxation energy. Light's energies are vertical ones, between the level and that band's edge. They're given where they lie in the gap and both charges keep the carrier on the defect, and don't show that it glows. A width is at half height, for a Gaussian. It takes one vibration along the line for all those in the cell, and so is narrower than they would give wherever soft and stiff ones both take part. A cross-section is for direct capture by many phonons alone, into one final structure, and is the coefficient over √(3kT/m), with the density-of-states mass. It leaves out capture through excited or hydrogen-like states, other vibrations, Auger capture and light, so a real one can be far larger. The carrier is taken to be in its band, though many oxides trap holes by themselves. A host's atom between the sites, with an empty site beside it, has sometimes just swung aside by about 1 Å, with its bonds whole. A small v is a vacancy.", "notes_with_values_in_HSE06_unless_they_name_another_method": ["Some of these results are doubtful; see the notes after them."], "band_gap_eV": {"HSE06": 2.26, "DD-r²SCAN": 2.35, "HISS": 2.54, "r²SCAN": 1.85}, "level_above_valence_band_eV": {"HSE06": 1.3, "DD-r²SCAN": 1.32, "HISS": 1.43, "r²SCAN": 1.07}, "distance_between_the_minima_u½Å": {"HSE06": 1.13, "DD-r²SCAN": 1.11, "HISS": 1.13, "r²SCAN": 1.08}, "longest_move_of_an_atom_Å": {"HSE06": 0.04, "DD-r²SCAN": 0.04, "HISS": 0.04, "r²SCAN": 0.04}, "part_of_each_relaxation_energy_from_ions_beyond_the_cell_eV": 0.02, "states": [{"charge": 1, "net_spin_μB": 0, "structure_in_HSE06": "One Zr lies on a 4-fold site of Ga, with 4 P at 2.50 to 2.51 Å.", "relaxation_energy_eV": {"HSE06": 0.1, "DD-r²SCAN": 0.1, "HISS": 0.12, "r²SCAN": 0.09}, "phonon_energy_meV": {"HSE06": 23, "DD-r²SCAN": 23, "HISS": 25, "r²SCAN": 22}, "Huang_Rhys_factor": {"HSE06": 4.0, "DD-r²SCAN": 3.9, "HISS": 4.4, "r²SCAN": 3.6}}, {"charge": 0, "net_spin_μB": 1, "structure_in_HSE06": "One Zr lies on a 4-fold site of Ga, with 4 P at 2.52 Å.", "relaxation_energy_eV": {"HSE06": 0.1, "DD-r²SCAN": 0.1, "HISS": 0.12, "r²SCAN": 0.09}, "phonon_energy_meV": {"HSE06": 23, "DD-r²SCAN": 23, "HISS": 25, "r²SCAN": 22}, "Huang_Rhys_factor": {"HSE06": 3.9, "DD-r²SCAN": 3.8, "HISS": 4.3, "r²SCAN": 3.5}}], "electron_capture": {"reaction": "Zr_Ga(+1) + e⁻ → Zr_Ga(0)", "centre": "attractive", "energy_released_eV": {"HSE06": 0.96, "DD-r²SCAN": 1.03, "HISS": 1.11, "r²SCAN": 0.77}, "barrier_rests_on_an_extended_curve_in": "HSE06, DD-r²SCAN, HISS and r²SCAN", "Marcus's_barrier_eV": {"HSE06": 1.76, "DD-r²SCAN": 2.12, "HISS": 2.03, "r²SCAN": 1.3}, "emitted_light_eV": {"HSE06": 0.85, "DD-r²SCAN": 0.93, "HISS": 0.99, "r²SCAN": 0.68}, "its_width_at_0_K_eV": {"HSE06": 0.13, "DD-r²SCAN": 0.13, "HISS": 0.14, "r²SCAN": 0.12}, "absorbed_light_that_frees_the_carrier_eV": {"HSE06": 1.06, "DD-r²SCAN": 1.13, "HISS": 1.23, "r²SCAN": 0.86}, "doubts_on_the_cross_section": "In HSE06 the capture releases over three times its relaxation energy, where one vibration gives far too little, and other routes usually take over. An attractive centre often captures much faster through its hydrogen-like states.", "direct_multiphonon_cross_section_at_300_K_cm²": {"HSE06": "under 1e-24", "DD-r²SCAN": "under 1e-24", "HISS": "under 1e-24", "r²SCAN": 1.9e-24}, "in_HSE06": {"coupling_eV_per_u½Å": 0.0085, "coupling_taken_at": "Zr_Ga(0)", "Sommerfeld_factor_at_300_K": 7.9}}, "hole_capture": {"reaction": "Zr_Ga(0) + h⁺ → Zr_Ga(+1)", "centre": "neutral", "energy_released_eV": {"HSE06": 1.3, "DD-r²SCAN": 1.32, "HISS": 1.43, "r²SCAN": 1.07}, "barrier_on_the_curves_eV": {"HSE06": "over 2.5", "DD-r²SCAN": "over 2.5", "HISS": "over 2.5", "r²SCAN": "over 2.5"}, "Marcus's_barrier_eV": {"HSE06": "over 2.5", "DD-r²SCAN": "over 2.5", "HISS": "over 2.5", "r²SCAN": "over 2.5"}, "emitted_light_eV": {"HSE06": 1.2, "DD-r²SCAN": 1.22, "HISS": 1.31, "r²SCAN": 0.98}, "its_width_at_0_K_eV": {"HSE06": 0.13, "DD-r²SCAN": 0.13, "HISS": 0.14, "r²SCAN": 0.12}, "absorbed_light_that_frees_the_carrier_eV": {"HSE06": 1.41, "DD-r²SCAN": 1.43, "HISS": 1.55, "r²SCAN": 1.16}, "doubts_on_the_cross_section": "In HSE06 the capture releases over three times its relaxation energy, where one vibration gives far too little, and other routes usually take over. The coupling along the line is very weak, as it is where symmetry forbids it, so other vibrations, or a band just past the edge, may carry the capture. The coupling is that of one of several orbitals of nearly the same energy, so the carrier's own may differ.", "direct_multiphonon_cross_section_at_300_K_cm²": {"HSE06": "under 1e-24", "DD-r²SCAN": "under 1e-24", "HISS": "under 1e-24", "r²SCAN": "under 1e-24"}, "in_HSE06": {"coupling_eV_per_u½Å": 0.0008, "coupling_taken_at": "Zr_Ga(+1)", "Sommerfeld_factor_at_300_K": 1.0}}, "agreement_between_methods": {"the_level_lies": {"in the gap's upper half": "HSE06, DD-r²SCAN, HISS and r²SCAN"}, "the_lower_barrier_on_the_curves_is": {"the electron's": "HSE06, DD-r²SCAN, HISS and r²SCAN"}, "the_electron's_capture_is": {"inverted": "HSE06, DD-r²SCAN, HISS and r²SCAN"}, "the_hole's_capture_is": {"inverted": "HSE06, DD-r²SCAN, HISS and r²SCAN"}, "range_of_λ_among_the_hybrids_as_percent_of_its_mean": 17}, "atoms_in_HSE06": {"orbital_that_takes_the_carrier": "By Löwdin's projections at x = 0.5 and one k-point, which can make like atoms differ, it has 72% on Zr1 (mostly d), and 2% on the half of the atoms that is furthest from the defect.", "bonds_and_near_distances_that_change_most_Å_from_+1_to_0": ["Ga1–P1 2.384 → 2.350", "Ga9–P4 2.383 → 2.350", "Ga2–P2 2.384 → 2.351", "Ga8–P4 2.383 → 2.350", "Ga6–P3 2.381 → 2.349", "Ga7–P3 2.381 → 2.350"], "columns": "atom | place at x = 0, in Å from the defect's middle | move to x = 1, in Å | moments at x = 0 and 1, in μB | Bader charges likewise", "nearest_atoms": ["Zr1 | 0.00 0.00 0.00 | -0.01 0.00 -0.01 | 0.00 0.63 | 1.90 1.70", "P1 | -1.46 -1.44 1.44 | 0.00 -0.02 0.01 | 0.00 0.03 | -1.15 -1.14", "P2 | 1.44 -1.44 -1.46 | 0.00 -0.02 0.00 | 0.00 0.03 | -1.15 -1.14", "P3 | 1.44 1.46 1.44 | 0.00 0.02 0.00 | 0.00 0.03 | -1.15 -1.14", "P4 | -1.45 1.45 -1.45 | -0.01 0.03 -0.01 | 0.00 0.03 | -1.15 -1.15", "Ga1 | 0.01 -2.76 2.76 | -0.03 0.00 -0.01 | 0.00 0.01 | 0.97 0.96", "Ga2 | 2.76 -2.76 0.01 | -0.01 0.00 -0.02 | 0.00 0.01 | 0.97 0.96", "Ga3 | 2.76 -0.01 2.76 | -0.02 0.02 -0.02 | 0.00 0.00 | 0.97 0.97", "Ga4 | 2.77 0.03 -2.78 | -0.02 -0.02 0.02 | 0.00 0.00 | 0.96 0.97", "Ga5 | -2.78 0.03 2.76 | 0.02 -0.02 -0.02 | 0.00 0.00 | 0.96 0.97", "Ga6 | -0.03 2.78 2.76 | 0.03 0.00 -0.01 | 0.00 0.01 | 0.96 0.96", "Ga7 | 2.77 2.78 -0.03 | -0.01 0.00 0.03 | 0.00 0.01 | 0.96 0.96", "Ga8 | -2.78 2.78 0.01 | 0.01 0.00 -0.02 | 0.00 0.01 | 0.97 0.96", "Ga9 | 0.01 2.78 -2.78 | -0.03 0.01 0.01 | 0.00 0.01 | 0.97 0.96"]}, "curves_in_HSE06": {"columns": "x | Q in u½Å | the cell's energy in eV above its own minimum, of Zr_Ga(+1) | of Zr_Ga(0). Brackets mark a point that the curve leaves out, as one charge's electrons are changing their state there or before it, and a dash one that wasn't obtained.", "points": ["-6.09 | -6.88 | 2.587 | –", "-4.40 | -4.97 | 1.388 | –", "-2.82 | -3.19 | 0.589 | (1.023)", "-1.33 | -1.51 | 0.135 | 0.420", "0.00 | 0.00 | 0.000 | 0.079", "0.25 | 0.28 | 0.005 | 0.045", "0.50 | 0.56 | 0.020 | 0.020", "0.75 | 0.85 | 0.045 | 0.005", "1.00 | 1.13 | 0.080 | 0.000", "2.32 | 2.62 | 0.439 | 0.146", "3.66 | 4.14 | 1.125 | 0.612", "4.98 | 5.63 | 2.140 | 1.413", "6.33 | 7.15 | 3.554 | 2.615"]}, "host_crystal": {"primitive_cell_Å": ["2.7260 -2.7260 0.0000", "-2.7260 0.0000 -2.7260", "2.7260 2.7260 0.0000"], "supercell_matrix": [[-3, -6, -3], [-3, 0, 3], [-3, 0, -3]], "nearest_image_Å": 16.4, "means_over_directions_in_r²SCAN": {"optical_permittivity": 9.38, "static_permittivity": 11.4, "mean_longitudinal_optical_phonon_meV": 49}, "masses_of_one_band_and_valley_in_HSE06": {"electron": {"density_of_states": 0.38, "harmonic_mean": 0.3}, "hole": {"density_of_states": 0.66, "harmonic_mean": 0.23}}}, "notes_on_the_results": {"notes_with_values_in_HSE06_unless_they_name_another_method": ["In this host bonds that should be equal can come out slightly unequal. "]}, "run_times": ["HSE06 relaxation and search for lower electronic states in our DFT code, 3 runs (216 atoms): 23 to 99 s each on one H100.", "HSE06 in our DFT code: both charges' relaxations, the points of both curves, and the searches for lower electronic states (216 atoms): 377 s on one H100.", "HSE06 relaxation of the perfect supercell, and band edges in the primitive cell, in our DFT code (216 atoms): 12 s on one H100.", "HSE06 electron–phonon couplings with the band edges in our DFT code (216 atoms): 286 s on one H100.", "DD-r²SCAN in our DFT code: both charges' relaxations, the points of both curves, and the searches for lower electronic states (216 atoms): 474 s on one H100.", "DD-r²SCAN relaxation of the perfect supercell, and band edges in the primitive cell, in our DFT code (216 atoms): 23 s on one H200.", "HISS in our DFT code: both charges' relaxations, the points of both curves, and the searches for lower electronic states (216 atoms): 444 s on one H100.", "HISS relaxation of the perfect supercell, and band edges in the primitive cell, in our DFT code (216 atoms): 26 s on one H100.", "r²SCAN in our DFT code: both charges' relaxations, the points of both curves, and the searches for lower electronic states (216 atoms): 2,453 s on 32 vCPUs (Intel Xeon 6975P-C).", "r²SCAN relaxation of the perfect supercell, and band edges in the primitive cell, in our DFT code (216 atoms): 112 s on 32 vCPUs (Intel Xeon)."]}